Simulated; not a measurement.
{"what": "The least recoil energy that knocks WH off a surface, as in sputtering and in the ion step of plasma atomic layer etching", "surface": "bare W(110), then modified (added H: 6 in the cell, or 7.1 per nm²)", "kick": "It's given to the group WH, led by its W, with ligands that it shared with its neighbours, along the outward normal.", "series": "Other records change the material, its ending, the modifier, its coverage, the kicked atoms or the angle.", "method": "Born–Oppenheimer molecular dynamics in plane-wave PAW DFT, with r²SCAN in VASP, a cutoff of 400 eV and no dipole correction. It has a shifted 2×2 mesh, Gaussian smearing of 0.2 eV, whose free energy it follows, and the PAW files H and W.", "search": "The kicked atoms are given one common velocity, and the rest start still, at 0 K. Velocity Verlet moves them on VASP's forces, with no thermostat and a time step that keeps each move under about 0.1 Å. As bonds stretch, the electrons are solved again from spin-polarised starts, and a lower state is taken. A trial near the threshold then goes back to about where that state became the lower. The energy that it still gains is added to the outward motion of the kicked atoms and their ligands. A trial ends once the leading atom has turned back, or has come clear, with whatever it carries, by 2.5 Å more than the covalent radii's sum and at least 4 Å, or by 0.8 Å less once it's over the whole slab and pulled by under 0.2 eV/Å. One that does neither in 1.6 ps or 700 steps, or that nears the slab's next image, counts as not leaving. One that is clear counts as leaving if it has energy to spare. That is its kinetic energy along the normal, less the binding that remains and the numerical drift of the total energy, of which a hot molecule, or one with atoms that weren't kicked, is charged only its rise's share. The binding comes from the slab and the fragment calculated apart, each neutral and as it stands. Kicks are tried until one that takes it off and one that doesn't lie within 6%. That assumes that a stronger kick never does less, which can fail where the atom runs into others or can take them with it. Where that seemed likely, a weaker kick was tried too.", "limits": "This is one site and one direction, and counts only the first flight. What leaves is taken to be neutral, and the electrons stay in their lowest state that was found. Their total spin is free to change, which a real flight may be too quick for, and would then cost more. There are no vibrations, which would spread the threshold, and no spin–orbit coupling, which would lower it for a heavy open-shell atom. It isn't the ion energy at which sputtering begins, since an ion passes on only part of its energy, and that has to be turned outwards.", "check_against_measurements": "Three thresholds in r²SCAN were checked against electron-beam damage. A threshold's largest part is the energy to free an atom, which was checked by 24 elements' cohesive energies, without zero-point or spin–orbit terms. In r²SCAN those are a mean of 0.36 eV (6%) off, and the differences between elements 0.51 eV (25%), of which 94% have the right sign. The three thresholds meet the marks that were set beforehand, but those differences miss theirs, of 20%, so a comparison between elemental solids is rough. W's own cohesive energy is 8.06 eV, 9.4% under the measured one (Kittel, 2005). Its bonds to other elements weren't checked.", "slab": "W₆₀H₆, over 85 Å². The slab was cut from the bulk crystal, with 5 atomic layers. The lowest 2 are held at the bulk's places. The modified layer is the lowest, in r²SCAN+rVV10 in our DFT code, of those that learned potentials proposed after 10,810 trial structures. A plasma leaves a layer that is less ordered, and often thicker. Its lattice is r²SCAN+rVV10's, from our DFT code. Its free atoms were relaxed in r²SCAN in VASP, to a largest force of 0.03 eV/Å.", "threshold_in_r²SCAN": {"eV": 10.9, "between_eV": [10.83, 11.43], "found": "where the spare energy vanishes, by interpolation", "the_W_leaves_just_above_it_as": "W"}, "the_kicked_atoms": {"about": "In r²SCAN, before the kick. Bonds are judged by distance, up to 1.25 times the covalent radii's sum, but none is counted between a compound's cations, and only one for an H on a non-metal. Bader's charges scatter by about 0.1 e between like atoms.", "kicked_mass_Da": 184.8, "depth_of_the_W_under_the_highest_atom_Å": 1.07, "bonds_to_the_rest_Å": {"W–W": [2.72, 2.73, 2.74, 2.75, 2.75, 2.75, 3.13, 3.15, 3.16, 3.17], "W–H": [2.0, 2.02], "H–W": [2.03, 2.08]}, "bonds_within_the_group_Å": {"W–H": [1.89]}, "in_the_way": "Going straight, a kicked W would pass 1.71 Å from H 60. They're 2.00 Å apart at rest, and their covalent radii sum to 1.93. So it probably has to squeeze past, and the threshold may not be a measure of its bonds alone.", "Bader_charges_e": {"the_kicked_W": 0.35, "the_whole_group": -0.08, "mean_of_the_atoms_that_hold_it": {"H": -0.42, "W": 0.12}}}, "frozen_removal_energy": {"about": "The energy to take the kicked atoms far away with every atom frozen, theirs and the slab's, as single points on the r²SCAN structure. The slab and the free atoms are each neutral, and each the lowest that a few starting spins led to. The other methods start from r²SCAN's electronic states, and only rVV10 has long-range dispersion. Nothing relaxes, so it's more than a desorption energy.", "eV": {"r²SCAN": 10.54, "r²SCAN+rVV10": 10.97, "PBEsol": 11.79, "RPBE": 9.56}, "the_methods": "agree that it costs energy", "spread_eV": 2.23, "spread_%_of_r²SCAN's": 21.1, "moments_in_r²SCAN_μB": {"free WH": 5, "the slab that is left": 0.08}}, "trials_in_r²SCAN": [{"kick_eV": 10.83, "outcome": "W comes clear, but would fall back", "kicked_atoms_that_the_W_left_behind": ["H"], "after_fs": 372, "steps_calculated": 196, "highest_rise_of_the_group's_centre_Å": 4.55, "kinetic_energy_along_the_normal_eV": 0.16, "binding_that_remains_eV": 0.19, "spare_eV": -0.05, "gained_by_changes_of_spin_state_eV": 0.04, "drift_of_the_total_energy_%_of_the_kick": 0.2}, {"kick_eV": 11.43, "outcome": "W leaves", "kicked_atoms_that_the_W_left_behind": ["H"], "after_fs": 271, "steps_calculated": 147, "highest_rise_of_the_group's_centre_Å": 4.54, "kinetic_energy_along_the_normal_eV": 0.73, "binding_that_remains_eV": 0.19, "spare_eV": 0.53, "gained_by_changes_of_spin_state_eV": 0.01, "drift_of_the_total_energy_%_of_the_kick": 0.1}, {"kick_eV": 15.06, "outcome": "W leaves", "kicked_atoms_that_the_W_left_behind": ["H"], "after_fs": 172, "steps_calculated": 96, "highest_rise_of_the_group's_centre_Å": 4.69, "kinetic_energy_along_the_normal_eV": 4.34, "binding_that_remains_eV": 0.18, "spare_eV": 4.16, "gained_by_changes_of_spin_state_eV": 0.01, "drift_of_the_total_energy_%_of_the_kick": 0.0}], "the_slowest_flight_that_left": {"about": "In r²SCAN, after the kick of 11.43 eV. The rise, the kinetic energy and the pull are along the normal, for the centre of mass of the kicked atoms with any ligands that hung on them, less any that have broken away. Their moment is that within the PAW spheres, which hold only part of it.", "columns": ["fs", "rise_Å", "kinetic_energy_eV", "the_cell's_potential_energy_eV", "pull_back_eV_per_Å", "moment_μB"], "rows": [[16.19, 0.54, 9.94, 1.36, 4.01, 0.0], [31.59, 1.02, 8.19, 2.96, 3.34, 1.44], [50.23, 1.53, 6.45, 4.71, 4.04, 2.14], [71.83, 2.05, 4.42, 6.58, 3.76, 2.62], [95.65, 2.51, 3.01, 8.09, 2.51, 3.74], [127.57, 3.01, 1.88, 9.3, 1.59, 4.18], [167.08, 3.51, 1.24, 9.87, 0.73, 4.38], [215.22, 4.0, 0.86, 9.93, 0.33, 4.51], [267.94, 4.51, 0.74, 10.06, 0.2, 4.54]], "hardest_pull_eV_per_Å": 4.09, "at_a_rise_of_Å": 1.65, "as_W_comes_clear": {"angle_from_the_normal_deg": 18, "kinetic_energy_of_its_sideways_motion_eV": 0.08, "kinetic_energy_of_the_slab_eV": 0.49, "largest_move_of_an_atom_of_the_slab_Å": 0.36}}, "tests_of_the_method": {"The frozen removal energy in r²SCAN on a shifted 4×4 mesh": {"eV": 10.62, "difference_eV": 0.08, "difference_%": 0.7}}, "structure": {"about": "In Å, with atoms counted from 0.", "cell": [[10.485, 0.0, 0.0], [-3.813, 8.088, 0.0], [0.0, 0.0, 24.0]], "symbols": ["W", "W", "W", "W", "W", "W", "W", "W", "W", "W", "W", "W", "W", "W", "W", "W", "W", "W", "W", "W", "W", "W", "W", "W", "W", "W", "W", "W", "W", "W", "W", "W", "W", "W", "W", "W", "W", "W", "W", "W", "W", "W", "W", "W", "W", "W", "W", "W", "W", "W", "W", "W", "W", "W", "W", "W", "W", "W", "W", "W", "H", "H", "H", "H", "H", "H"], "positions": [[-0.477, 4.718, 2.0], [0.0, 7.414, 2.0], [1.43, 0.674, 2.0], [1.906, 3.37, 2.0], [2.383, 6.066, 2.0], [4.289, 2.022, 2.0], [4.766, 4.718, 2.0], [5.242, 7.414, 2.0], [6.672, 0.674, 2.0], [7.149, 3.37, 2.0], [-2.86, 6.066, 2.0], [-0.953, 2.022, 2.0], [0.953, 5.392, 4.235], [5.242, 0.0, 4.235], [2.86, 1.348, 4.235], [3.336, 4.044, 4.235], [3.813, 6.74, 4.235], [5.719, 2.696, 4.235], [6.196, 5.392, 4.235], [0.0, 0.0, 4.235], [8.102, 1.348, 4.235], [-1.906, 4.044, 4.235], [-1.43, 6.74, 4.235], [0.477, 2.696, 4.235], [2.381, 6.067, 6.472], [6.672, 0.674, 6.471], [4.29, 2.024, 6.469], [4.763, 4.717, 6.471], [5.243, 7.413, 6.467], [7.148, 3.371, 6.468], [-2.862, 6.066, 6.472], [1.43, 0.675, 6.469], [-0.954, 2.019, 6.466], [-0.476, 4.717, 6.465], [0.0, 7.415, 6.465], [1.903, 3.371, 6.47], [3.815, 6.738, 8.708], [8.103, 1.348, 8.701], [5.716, 2.709, 8.704], [6.19, 5.404, 8.705], [-0.002, 0.016, 8.708], [-1.9, 4.043, 8.702], [-1.433, 6.742, 8.701], [2.864, 1.354, 8.705], [0.469, 2.706, 8.698], [0.947, 5.405, 8.701], [5.229, 0.013, 8.703], [3.338, 4.047, 8.708], [5.242, 7.443, 10.891], [-0.969, 2.051, 10.881], [7.127, 3.384, 10.849], [-2.887, 6.088, 10.872], [1.384, 0.703, 10.853], [-0.472, 4.713, 10.851], [0.003, 7.441, 10.883], [4.287, 2.024, 10.903], [1.864, 3.414, 10.844], [2.372, 6.122, 10.849], [6.628, 0.733, 10.856], [4.748, 4.738, 10.927], [3.616, 3.46, 11.968], [-1.118, 6.153, 11.936], [4.11, 6.163, 11.995], [6.465, 4.767, 11.992], [-0.662, 8.841, 11.979], [-2.077, 0.79, 11.958]], "held_atoms": [0, 1, 2, 3, 4, 5, 6, 7, 8, 9, 10, 11, 12, 13, 14, 15, 16, 17, 18, 19, 20, 21, 22, 23], "kicked_atoms": [59, 62], "direction_of_the_kick": [0, 0, 1], "moves_of_over_0.2_Å_by_the_end_of_the_trial_at_11.43_eV": {"W 59": [0.24, -0.47, 4.54], "H 60": [-0.15, -0.24, 0.0], "H 62": [0.16, 0.06, -0.25], "H 63": [0.28, 0.18, 0.12]}}, "run_times": ["r²SCAN relaxation in VASP (66 atoms): 1,333 s on 32 vCPUs (AMD EPYC).", "single point in VASP (r²SCAN), 7 runs (64 to 66 atoms): 184 to 1,362 s each on 32 vCPUs (AMD EPYC, Intel Xeon).", "single points of a free atom or molecule in VASP, in several spin states (r²SCAN), 2 runs (1 to 2 atoms): 92 to 588 s each on 16 vCPUs (AMD EPYC).", "a leg of a r²SCAN trajectory in VASP, 11 runs (66 atoms): 3,332 to 6,348 s each on 32 vCPUs (AMD EPYC, Intel Xeon).", "single points in VASP (r²SCAN, r²SCAN+rVV10, PBEsol, RPBE), 2 runs (64 to 66 atoms): 216 to 363 s each on 32 vCPUs (AMD EPYC).", "single points of a free atom or molecule in VASP, in several spin states (r²SCAN, r²SCAN+rVV10, PBEsol, RPBE) (2 atoms): 162 s on 16 vCPUs (AMD EPYC).", "r²SCAN single point in VASP, with Bader's charges by critic2 (66 atoms): 281 s on 32 vCPUs (AMD EPYC)."]}